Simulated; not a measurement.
{"formula": "Cs3NaPb4", "space_group": "Cmcm", "property": "surface energy and band edges", "of": {"face": "(0 1 0)", "termination": "Cs, with 2 Pb at 1.59 Å beneath it as cut"}, "method": {"name": "r²SCAN on a slab, with HSE06 for the band edges that are marked so", "program": "dft", "known_error": "In our tests on ten faces, ionisation energies were on average 0.4 eV off in HSE06 and 0.8 in r²SCAN, and up to 1.1 and 1.7 too low (MgO), and seven faces' affinities 0.3 and 0.4 eV off on average, and up to 0.9 and 1.2; the surface energy is untested."}, "notes": ["The cut isn't flat, but goes round some atoms.", "The slab is bare and stoichiometric. A learned potential (PET-OMat) chose its cut and starting positions, from which r²SCAN relaxed it, with its middle held. A reconstruction may have been missed."], "caution": "Some of these results are doubtful; see the notes after them.", "structure": {"cell": {"a": 7.416, "b": 17.507, "c": 11.175}, "sites": [["Cs", "4c", 0, 0.2373, 0.25], ["Cs", "8f", 0, 0.3885, 0.5548], ["Na", "4a", 0, 0, 0], ["Pb", "8f", 0, 0.1715, 0.6137], ["Pb", "8g", 0.2179, 0.9528, 0.25]], "relaxed_in": "r²SCAN", "starting_structure": "a measured one from the Crystallography Open Database", "slab": {"atoms": 48, "thickness_A": 26.3, "surface_cell": {"a": 7.42, "b": 11.18, "gamma": 90.0}}}, "values": {"surface_energy_J_per_m2": 0.19, "ionisation_energy_eV": 2.13, "electron_affinity_eV": 1.35, "ionisation_energy_hse06_eV": 2.22, "electron_affinity_hse06_eV": 1.32, "gap_at_face_eV": 0.77, "tensile_surface_stress_averaged_over_directions_N_per_m": 0.3, "outer_atoms_move_out_from_slab_middle_A": {"Cs": -0.23}}, "ground_state": {"method": "r²SCAN", "program": "dft", "energy_above_hull_meV_per_atom": 0, "magnetic_order": "none"}, "notes_on_the_results": {"notes": ["The final run, on a finer mesh than the relaxation's, leaves forces of up to 0.15 eV/Å, so the moves are rough.", "The cut breaks 9.7 Cs–Pb (3.86 to 4.22 Å) bonds per nm², besides 9.7 Cs–Cs (4.83 Å) contacts, for the two new faces together.", "The values leave out spin–orbit coupling, which takes the crystal's gap from 0.77 to 0.71 eV, and can move both band edges.", "Another cut of this face gives 0.25 J/m².", "The remaining notes are on the crystal's structure and ground state.", "Spin–orbit coupling narrows the gap in r²SCAN little, if at all. In our tests on such compounds of Pb, Bi or Po, that gap was typically 20 to 30% narrower than HSE06's, which may itself be too wide."]}, "run_times": {"this_property": ["The learned potential PET-OMat, first guess at the structure, which DFT may not use (16 atoms): 13 s on 4 vCPUs (AMD EPYC).", "The learned potential PET-OMat, screening and relaxations of candidate slabs, 3 runs (at most 128 atoms): from 67 s (1 face) to 7.8 min (12 faces) on 16 vCPUs, summing to 11 min.", "r²SCAN single point, 11 runs: from 18 s (32 atoms, 12 k-points, cell with vacuum) to 4.0 min (48 atoms, 32 k-points, cell with vacuum) on 16 vCPUs, summing to 9.3 min.", "r²SCAN single point, 6 runs: from 25 s (16 atoms, 48 k-points) to 42 s (32 atoms, 6 k-points, cell with vacuum) on 4 vCPUs (AMD EPYC), summing to 3.5 min.", "r²SCAN relaxation in a fixed cell, 7 runs (cell with vacuum): from 26 s (48 atoms, 6 k-points, 2 steps) to 2.2 min (64 atoms, 4 k-points, 9 steps) on 16 vCPUs (AMD EPYC), summing to 5.7 min.", "r²SCAN single point with band energies, 3 runs (48 atoms, cell with vacuum): from 59 s (12 k-points, bands at 14 k-points) to 63 s (9 k-points, bands at 12 k-points) on 16 vCPUs (AMD EPYC), summing to 3.0 min.", "r²SCAN single point with band energies, 2 runs (16 atoms, bands at 1 k-point): 23 s (36 k-points) and 28 s (32 k-points) on 4 vCPUs (AMD EPYC).", "HSE06 single point with band energies (16 atoms, 18 k-points, bands at 5 k-points): 28 s on 32 vCPUs (AMD EPYC).", "HSE06 single point, 3 runs (32 atoms, cell with vacuum): from 79 s to 1.7 min (both of those: 6 k-points) on 16 vCPUs, summing to 4.5 min.", "Together these used 9.4 vCPU-hours.", "These runs were for 5 cuts of its faces together."]}}